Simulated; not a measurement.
{"material": "amorphous Al₅₄Lu₄₆ oxynitride with 19% N", "family": "amorphous high-κ oxides", "design": {"base": "Al", "second": "Lu", "second_percent": 46, "third": null, "third_percent": 0, "fourth": null, "fourth_percent": 0, "nitrogen": 19}, "nominal_atomic_percent": {"Al": 22.79, "Lu": 19.41, "N": 10.98, "O": 46.82}, "method": "One cell of this glass, which learned potentials quenched from the melt and DFT then relaxed. One cell's values scatter about the glass's. Springs kept the hot anions from pairing. So fast a quench leaves more disorder than a real glass has, and the composition may really crystallise or unmix. VASP then calculated the cells in r²SCAN+rVV10 at one k-point, without spin. A cell counts as relaxed if no force is over 0.15 eV/Å. A learned potential proposes how the ions follow a strain or a field, and directions in which it slides are pinned. That can leave one cell's modulus a fifth too high. The moduli are Voigt's averages, an upper bound. Neighbours are counted within 1.32 times the cation's usual distance to its three nearest anions, and their means are over the cations. The mean bond length averages each kind of bond's median. The formation energy is from the elements' crystals and molecules, whose runs had their own cutoff and k-meshes, with no correction. The electrons' responses are plain r²SCAN's. The spectrum is of independent electrons on a finer mesh, with the empty bands raised by HSE06's shift. Tauc's line is fitted where α is 30,000 to 200,000 per cm, and no gap is given where it ends well below the cells' lowest transitions. The index is at 633 nm, from ε∞ in a finite field, with that spectrum's dispersion.", "check_against_measurements": {"summary": "Against measurements on dense films and bulk glasses of oxides and oxynitrides, this method's mean error, and its root-mean-square error in a change, were: density 1% low and 5% (45 cases); Young's modulus 18% low and 21% (29 cases); index 1% high and 3% (34 cases); dielectric constant κ 3% low and 37% (76 cases); Tauc gap 13% low and 23% (31 cases, and 1 with no value). Over amorphous materials of all sorts, they were 1% high and 2% for 50 bond lengths, and 1% high and 13% for 53 coordination numbers. No formation energy or thermal conductivity was compared.", "properties": {"density": {"bar": "met", "least_change_taken_as_resolved": "12%"}, "Young's modulus": {"bar": "missed, with an error in a change of 21% (23% among films), against a bar of 11% and 64% for predicting no change", "least_change_taken_as_resolved": "26%"}, "refractive index": {"bar": "missed, with an error in a change of 4.1% among films, against a bar of 3.5% and 19% for predicting no change", "least_change_taken_as_resolved": "7%"}, "dielectric constant κ": {"bar": "missed, with an error in a change of 37% (45% among films), against a bar of 15% and 90% for predicting no change", "least_change_taken_as_resolved": "57%"}, "Tauc gap": {"bar": "missed, with an error in a change of 23%, against a bar of 9% and 39% for predicting no change", "least_change_taken_as_resolved": "26%"}, "mean bond length": {"bar": "missed, with an error in a change of 2.7% among films, against a bar of 2% and 22% for predicting no change", "least_change_taken_as_resolved": "4%"}, "mean coordination number": {"bar": "missed, with an error in a change of 13% (15% among films), against a bar of 10% and 69% for predicting no change", "least_change_taken_as_resolved": "17%"}}}, "atoms_in_the_cell": {"Al": 23, "Lu": 20, "N": 11, "O": 48}, "density_g_per_cm3": 6.4, "youngs_modulus_gpa": 125.899, "mean_coordination": 4.907, "mean_bond_length_angstrom": 2.049, "formation_energy_ev_per_atom": -3.058, "bulk_modulus_gpa": 95.102, "shear_modulus_gpa": 49.204, "failures": [], "structure_from_the_learned_potential": {"cubic_cell_side_angstrom": 11.0, "positions_angstrom": {"Al": [[6.631, 1.115, 10.593], [3.732, 0.254, 5.759], [8.964, 7.925, 0.229], [10.207, 10.512, 1.785], [7.63, 4.344, 7.594], [1.372, 9.124, 5.648], [6.106, 10.632, 2.58], [3.776, 1.886, 0.293], [8.577, 8.489, 3.448], [2.616, 3.121, 6.028], [8.759, 2.297, 0.711], [9.487, 10.39, 7.166], [9.466, 5.03, 1.268], [9.575, 10.653, 10.262], [5.586, 7.898, 2.996], [1.639, 9.993, 0.265], [9.574, 2.102, 8.963], [8.751, 0.796, 3.525], [3.931, 7.802, 6.138], [4.487, 9.86, 0.329], [7.168, 6.3, 10.065], [3.17, 9.424, 8.429], [9.877, 4.831, 9.796]], "Lu": [[4.977, 1.619, 8.099], [0.679, 2.146, 0.506], [1.921, 4.053, 9.05], [3.814, 6.748, 0.298], [6.472, 9.956, 5.405], [6.319, 9.228, 8.706], [4.848, 5.15, 8.086], [7.748, 5.358, 4.064], [3.179, 1.381, 3.002], [6.006, 4.107, 1.638], [10.134, 3.077, 5.989], [10.82, 6.595, 5.201], [0.505, 7.835, 8.806], [8.291, 7.396, 6.885], [0.428, 7.601, 1.839], [6.746, 2.421, 5.237], [0.974, 0.562, 7.899], [2.823, 9.105, 3.041], [1.429, 4.462, 3.069], [4.298, 5.486, 4.167]], "N": [[8.819, 5.965, 10.793], [10.003, 3.549, 0.206], [8.586, 1.192, 10.191], [3.105, 0.137, 0.765], [7.013, 5.929, 8.228], [4.404, 8.947, 9.727], [1.144, 7.938, 4.159], [8.735, 7.172, 4.774], [6.842, 9.105, 3.369], [2.389, 8.336, 7.072], [7.943, 9.52, 6.859]], "O": [[10.712, 7.999, 10.771], [1.698, 9.829, 9.39], [9.199, 7.639, 2.02], [6.325, 0.249, 9.011], [9.13, 3.773, 8.425], [5.98, 10.842, 0.8], [0.35, 2.147, 9.243], [6.989, 0.806, 3.6], [8.896, 1.87, 4.851], [1.108, 2.491, 6.662], [7.48, 8.095, 10.133], [3.37, 1.845, 5.104], [10.085, 9.912, 8.778], [2.63, 4.4, 4.855], [8.996, 9.763, 0.647], [9.542, 1.263, 1.995], [6.057, 6.225, 2.961], [5.916, 3.932, 4.056], [0.104, 0.096, 0.134], [2.522, 10.289, 4.911], [5.121, 8.983, 6.732], [7.038, 2.431, 0.845], [5.778, 5.645, 10.998], [8.199, 4.403, 2.297], [10.846, 4.558, 4.684], [0.833, 9.853, 2.06], [3.31, 5.631, 9.477], [0.366, 5.488, 9.153], [2.472, 2.91, 10.705], [9.406, 10.148, 3.411], [4.533, 10.698, 3.441], [4.489, 6.137, 6.293], [0.101, 10.158, 6.386], [10.998, 5.546, 1.97], [1.405, 2.449, 2.497], [5.079, 2.078, 10.161], [9.676, 1.191, 7.423], [10.31, 7.191, 7.189], [8.163, 4.236, 5.914], [5.485, 0.746, 6.078], [4.666, 8.521, 1.613], [4.361, 2.61, 1.82], [4.247, 7.822, 4.279], [3.237, 0.17, 7.541], [2.24, 8.263, 0.788], [3.221, 5.624, 2.219], [6.26, 3.232, 7.429], [3.486, 3.426, 7.581]]}}, "structure_relaxed_by_dft": {"cubic_cell_side_angstrom": 10.937, "positions_angstrom": {"Al": [[6.582, 1.122, 10.55], [3.692, 0.25, 5.771], [8.959, 7.842, 0.201], [10.194, 10.452, 1.786], [7.53, 4.363, 7.538], [1.339, 9.091, 5.603], [6.112, 10.579, 2.549], [3.738, 1.875, 0.295], [8.574, 8.44, 3.438], [2.623, 3.167, 6.031], [8.668, 2.312, 0.764], [9.404, 10.407, 7.059], [9.426, 4.995, 1.258], [9.492, 10.591, 10.223], [5.612, 7.835, 2.929], [1.637, 9.915, 0.257], [9.419, 2.052, 8.887], [8.747, 0.793, 3.517], [3.885, 7.781, 6.096], [4.492, 9.779, 0.302], [7.11, 6.301, 9.97], [3.196, 9.36, 8.353], [9.713, 4.746, 9.742]], "Lu": [[4.922, 1.663, 8.053], [0.618, 2.117, 0.524], [1.749, 3.828, 8.861], [3.735, 6.72, 0.255], [6.386, 9.889, 5.334], [6.306, 9.193, 8.625], [4.729, 5.231, 8.19], [7.801, 5.331, 4.019], [3.12, 1.31, 3.0], [5.908, 4.103, 1.637], [10.07, 3.108, 6.002], [10.851, 6.537, 5.221], [0.861, 7.407, 8.832], [8.362, 7.377, 6.903], [0.42, 7.549, 1.876], [6.738, 2.41, 5.219], [0.931, 0.406, 7.983], [2.858, 9.031, 3.004], [1.471, 4.419, 3.037], [4.337, 5.479, 4.189]], "N": [[8.717, 5.917, 10.743], [9.911, 3.523, 0.202], [8.49, 1.188, 10.183], [3.116, 0.113, 0.739], [6.955, 5.968, 8.145], [4.388, 8.807, 9.666], [1.18, 7.87, 4.122], [8.764, 7.157, 4.779], [6.853, 9.046, 3.307], [2.348, 8.289, 7.018], [7.877, 9.478, 6.803]], "O": [[10.7, 7.89, 10.655], [1.73, 9.726, 9.35], [9.151, 7.528, 2.017], [6.249, 0.268, 8.974], [8.971, 3.731, 8.402], [5.966, 10.759, 0.781], [0.254, 2.073, 9.204], [6.984, 0.786, 3.6], [8.888, 1.931, 4.772], [1.13, 2.726, 6.835], [7.477, 8.079, 10.056], [3.25, 1.828, 5.121], [10.036, 10.07, 8.68], [2.623, 4.443, 4.868], [8.993, 9.66, 0.674], [9.515, 1.246, 1.978], [6.094, 6.173, 2.888], [5.892, 3.916, 4.03], [0.115, 0.058, 0.126], [2.535, 10.211, 4.873], [4.99, 9.026, 6.718], [6.948, 2.398, 0.912], [5.636, 5.587, 10.737], [8.18, 4.305, 2.266], [10.787, 4.527, 4.597], [0.886, 9.831, 2.08], [2.946, 5.821, 9.324], [0.255, 5.291, 9.026], [2.426, 2.864, 10.609], [9.407, 10.081, 3.41], [4.549, 10.618, 3.413], [4.458, 6.138, 6.32], [0.087, 10.187, 6.272], [0.06, 5.478, 1.892], [1.366, 2.403, 2.511], [5.056, 2.13, 10.129], [9.504, 1.268, 7.293], [10.404, 7.182, 7.215], [8.14, 4.261, 5.891], [5.432, 0.771, 6.034], [4.654, 8.437, 1.576], [4.281, 2.602, 1.838], [4.308, 7.782, 4.262], [3.195, 0.185, 7.538], [2.217, 8.204, 0.791], [3.29, 5.568, 2.201], [6.229, 3.212, 7.359], [3.53, 3.47, 7.564]]}}, "run_times": ["melt and quench on the learned potential PET-MAD-S 1.6 (with VASP's single points, to correct its pressure), 6 runs (97 to 102 atoms): 7,724 to 9,796 s each on 4 vCPUs (AMD EPYC).", "r²SCAN+rVV10 relaxation in VASP, 6 runs (97 to 102 atoms): 1,129 to 4,183 s each on 16 vCPUs (AMD EPYC, Intel Xeon).", "r²SCAN response to a field in VASP, 4 runs (97 to 102 atoms): 2,115 to 3,963 s each on 16 vCPUs (AMD EPYC, Intel Xeon).", "r²SCAN+rVV10 force constants in VASP, 4 runs (97 to 102 atoms): 781 to 1,633 s each on 16 vCPUs (AMD EPYC).", "r²SCAN+rVV10 elastic constants in VASP, 6 runs (97 to 102 atoms): 1,300 to 2,760 s each on 16 vCPUs (AMD EPYC, Intel Xeon).", "HSE06 levels in VASP, 4 runs (97 to 102 atoms): 319 to 799 s each on 16 vCPUs (AMD EPYC, Intel Xeon).", "r²SCAN optical spectrum in VASP, 4 runs (97 to 102 atoms): 948 to 1,978 s each on 16 vCPUs (AMD EPYC, Intel Xeon)."]}